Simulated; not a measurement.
{"formula": "Ca4Pd2Zn3", "space_group": "C2/m", "property": "orbital make-up of the electronic states", "method": {"name": "r²SCAN, with Löwdin's projections of the states", "program": "our DFT code", "known_error": "In our tests on 61 crystals, our DFT code and VASP agreed within 0.05 eV on a centre and 1 point on a share nine times in ten, but another choice of orbitals often changes a share by 10 to 60% of itself, and typically moves a centre by 0.1 eV, or by 0.3 for an early metal's d and 0.7 for a metal's p."}, "notes": ["Our DFT code projects the states on free atoms' orbitals, made orthogonal by Löwdin's method, and our own script averages over energy, so counts and shares are approximate.", "A shell's centre is the mean energy of the middle 80% of its filled states, over all its element's atoms, and its marks are the means around their 10% and 90% points. Its count includes its share of the bonds, so a formally empty shell has one too.", "In our tests against measurement (in arXiv:1505.05245 and arXiv:2007.11150), r²SCAN put the d states of Zn and Cd 1.6 to 3.2 eV too high.", "Energies are from the Fermi level, and states are counted down to −12 eV, or −17 for Zn 3d. A shell may have gaps between its marks, so its centre is a mean and needn't be a level. Weight in a distant band can pull a mark far out, and the centre too.", "Densities of states are of both spins, and are converged to about 5%, except beside narrow peaks and in dips. Those at the Fermi level are averaged over about 0.1 eV, so beside a steep edge they take in its tail.", "The empty d shell of Ca is projected on for the shares, and not for the counts.", "The d shell of Ca is wide enough to take in part of the neighbours' states, so its weight at the Fermi level can be too high."], "caution": "Some of these results are doubtful; see the notes after them.", "structure": {"cell": {"a": 15.752, "b": 4.062, "c": 7.111, "beta": 109.51}, "sites": [["Ca", "4i", 0.2305, 0, 0.1898], ["Ca", "4i", 0.4254, 0, 0.6294], ["Pd", "4i", 0.4052, 0, 0.0481], ["Zn", "2a", 0, 0, 0], ["Zn", "4i", 0.0972, 0, 0.7303]], "relaxed_in": "r²SCAN", "starting_structure": "a calculated one from the Alexandria database"}, "values": {"filled_shells": {"Pd 4d": {"electrons_per_atom": 9.7, "centre_eV": -3.26, "lower_mark_eV": -4.3, "upper_mark_eV": -2.5}, "Zn 3d": {"electrons_per_atom": 10.0, "centre_eV": -7.31, "lower_mark_eV": -7.6, "upper_mark_eV": -7.1}}, "states_at_the_fermi_level_per_eV_per_atom": 0.53, "mean_states_per_eV_per_atom_in_ranges_from_the_fermi_level": {"−1.5 to 0 eV": 0.44, "−0.3 to 0 eV": 0.52, "0 to 0.3 eV": 0.52, "0 to 1.5 eV": 0.63}, "shares_at_the_fermi_level_percent": {"Ca 3d": 46, "Pd 4d": 5, "the rest": 49}, "states_at_the_fermi_level_per_eV_per_atom_of_its_element": {"Ca 3d": 0.54, "Pd 4d": 0.11, "Zn 3d": 0.006}}, "ground_state": {"method": "r²SCAN", "program": "our DFT code", "energy_above_hull_meV_per_atom": 49, "magnetic_order": "none"}, "notes_on_the_results": {"notes": ["Within 1.5 eV of the Fermi level the density of states, per eV and atom and averaged over about 0.1 eV, is highest (0.91) at +1.15 eV. Within 1.5 eV of the Fermi level it is lowest (0.36) at the lower end of that range.", "The rest of the states lies in shells that aren't named, such as most elements' outer s, or in no orbital, as between the atoms. At the Fermi level it is so large that the named shells are a poor description. Most metals' empty p shells aren't projected on, so their neighbours' counts and shares take in part of that weight."]}, "run_times": {"this_property": ["Our DFT code, r²SCAN single point with density of states, 2 runs (9 atoms, 486 k-points, 2,890-point k-mesh for the density of states): 60 to 63 s each on 16 vCPUs (AMD EPYC).", "Of these, the runs added for the analysis of the shells (methods run: r²SCAN) used 17 vCPU-minutes.", "Of these, the runs added for the analysis of the Fermi level (methods run: r²SCAN) used 16 vCPU-minutes.", "A calculation may also rest on runs that weren't added for it."]}}